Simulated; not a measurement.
{"formula": "CaY2Au", "space_group": "Cmcm", "property": "Mössbauer parameters", "of": {"nucleus": "197Au"}, "method": {"name": "r²SCAN", "program": "dft", "known_error": "Those of linear gold(I) were 11 to 38% too small, and those of square-planar gold(III) up to 1.9 mm/s off, most of all where the measured one is near zero. These runs use the DFT code's usual PAW data, as the ground state did."}, "notes": ["The hyperfine field rests on the calculated magnetic order, leaves out its orbital and dipolar parts, which can be as large, and isn't given as a value. It has hardly been tested at this nucleus, and may be several times off.", "Spin–orbit coupling is left out, which can move the gradients at and beside Au. In our tests it moved some heavy elements' by next to nothing, and Bi's in Bi₂Se₃ by over half.", "The gradients are those of the magnetic state, whose order, uneven filling of the orbitals or slight distortion can give a site a gradient or an asymmetry that the structure's symmetry forbids.", "The line was fitted to shifts from −1.47 to +2.45 mm/s, so one outside that range may be further off.", "The remaining notes are on the crystal's structure and ground state.", "r²SCAN can give a metal moments that are too large, or that the real one lacks, and can choose the wrong order."], "structure": {"cell": {"a": 3.89, "b": 12.824, "c": 9.639}, "sites": [["Ca", "4c", 0, 0.0649, 0.25], ["Y", "8f", 0, 0.3548, 0.0587], ["Au", "4c", 0, 0.7552, 0.25]], "relaxed_in": "r²SCAN", "starting_structure": "a calculated one from the Alexandria database"}, "values": {"sites": {"Au": {"isomer_shift_mm_per_s": null, "quadrupole_splitting_mm_per_s": 3.25, "Vzz_1e21_V_per_m2": 28.0, "asymmetry": 0.77, "Vzz_axis": "along a", "contact_hyperfine_field_T": null}}}, "ground_state": {"method": "r²SCAN", "program": "dft", "energy_above_hull_meV_per_atom": 87, "magnetic_order": "ferromagnetic"}, "notes_on_the_results": {"notes": ["The parameters are for atoms at rest. Velocities are for the γ ray of 77.3 keV. The splitting has the sign of eQVzz, for the ground level's tabulated quadrupole moment Q of +547 mb (Stone, IAEA, INDC(NDS)-0833, 2021).", "At Au the isomer shift comes out as +6.90 mm/s.", "At Au the calculation gives a contact hyperfine field of +37.5 T, counted as positive along the crystal's net spin moment.", "By Löwdin's projections in the DFT code, Au's d orbitals hold 9.57 electrons, and dxy + dx²−y² − (dxz + dyz)/2 − dz² is −0.01, with z along the axis of Vzz. These counts move charge from anions to cations, so they compare only between sites with like neighbours, and to about 0.03 electron. A positive imbalance makes Vzz more positive, but uneven p orbitals, which aren't counted, often outweigh it.", "The isomer shift is against a source in Pt, from the density at the nucleus by a straight line that is fitted to the measured shifts of 12 sites. It misses those by nearly a fifth of their range, so the shift isn't given as a value."]}, "run_times": {"this_property": ["r²SCAN single point with electric field gradients (8 atoms, 1,800 k-points, spin-polarised): 5.1 min on 16 vCPUs (Intel Xeon).", "r²SCAN single point with electric field gradients on a coarser k-mesh as a check (8 atoms, 864 k-points, spin-polarised): 57 s on 16 vCPUs (Intel Xeon).", "r²SCAN single point (8 atoms, 432 k-points, spin-polarised): 37 s on 16 vCPUs (AMD EPYC).", "Together these used 1.8 vCPU-hours."]}}